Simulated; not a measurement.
{"formula": "LaP5", "space_group": "P2_1/m", "property": "electric field gradients and quadrupole couplings", "method": {"name": "r²SCAN", "program": "dft", "known_error": "In our tests on 74 crystals, 83 quadrupole couplings of various elements lay typically 10% from the measured ones, and within 25% four times in five, though small ones can be far off."}, "notes": ["The gradients are for atoms at rest. Vzz is the tensor's principal value of largest size. A coupling is the size of eQVzz/h, for the isotope's tabulated quadrupole moment Q (Stone, IAEA, INDC(NDS)-0833, 2021). A site's number counts its element's sites in the structure's order."], "caution": "Some of these results are doubtful; see the notes after them.", "values": {"sites": {"La1": {"Vzz_1e21_V_per_m2": 9.97, "asymmetry": 0.15, "Vzz_axis": "at 70° to its shortest bond (to P)", "isotope": "139La", "quadrupole_coupling_size_MHz": 49.7, "highest_NQR_line_MHz": 10.6}, "La2": {"Vzz_1e21_V_per_m2": 8.83, "asymmetry": 0.16, "Vzz_axis": "at 48° to its shortest bond (to P)", "isotope": "139La", "quadrupole_coupling_size_MHz": 44.0, "highest_NQR_line_MHz": 9.4}, "P1": {"Vzz_1e21_V_per_m2": -11.0, "asymmetry": 0.54}, "P2": {"Vzz_1e21_V_per_m2": -11.5, "asymmetry": 0.48}, "P3": {"Vzz_1e21_V_per_m2": -10.1, "asymmetry": 0.82}, "P4": {"Vzz_1e21_V_per_m2": -10.7, "asymmetry": 0.76}, "P5": {"Vzz_1e21_V_per_m2": -8.4, "asymmetry": 0.14}, "P6": {"Vzz_1e21_V_per_m2": -8.45, "asymmetry": 0.15}}}, "structure": {"cell": {"a": 5.574, "b": 9.707, "c": 10.031, "beta": 104.21}, "sites": [["La", "2e", 0.1195, 0.25, 0.4739], ["La", "2e", 0.1462, 0.25, 0.9949], ["P", "2e", 0.5634, 0.25, 0.3442], ["P", "2e", 0.5879, 0.25, 0.8555], ["P", "4f", 0.0854, 0.5338, 0.8423], ["P", "4f", 0.1284, 0.5406, 0.3606], ["P", "4f", 0.4444, 0.5848, 0.8089], ["P", "4f", 0.4713, 0.5932, 0.3093]], "relaxed_in": "r²SCAN", "starting_structure": "a calculated one from the Materials Project"}, "ground_state": {"method": "r²SCAN", "program": "dft", "energy_above_hull_meV_per_atom": 0, "magnetic_order": "none"}, "notes_on_the_results": {"notes": ["Where the asymmetry is near 1, Vzz's sign and axis say little.", "The remaining notes are on the crystal's structure and ground state.", "In r²SCAN, a gap as narrow as this crystal's is often half the real one, or less."]}, "run_times": {"this_property": ["r²SCAN single point with electric field gradients (24 atoms, 72 k-points): 17 s on 16 vCPUs (AMD EPYC)."]}}